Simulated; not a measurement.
{"formula": "Y2IrAuIn4", "space_group": "Amm2", "property": "Bader charges", "method": {"name": "r²SCAN, with Bader's analysis of the density", "program": "our DFT code", "known_error": "In our tests on over 100 crystals, our DFT code's and VASP's mean charges of an element differed by 0.01 e in the median, and by about 0.3 e at most, in perchlorates, where our DFT code's match a calculation with all the electrons."}, "notes": ["Sites are numbered by element in the order of the structure's list, and are given only where an element's atoms differ by 0.05 e or more.", "A Bader charge is not an oxidation state: in a salt it's usually smaller, and in an alloy it also counts how the atoms share the space.", "Our own script averages the atoms' charges, and gives any maximum of the density on a bond between two like atoms of a non-metal or metalloid to those atoms.", "Electrons between the atoms, as in an electride, count as an atom's unless the density has a maximum there.", "The values leave out spin–orbit coupling."], "values": {"mean_charges_e": {"Y": 1.69, "Ir": -1.74, "Au": -1.54, "In": -0.02}, "charges_of_unlike_sites_e": {"In1": 0.01, "In2": -0.05}, "mean_basin_volumes_Å3": {"Y": 16.8, "Ir": 27.0, "Au": 26.8, "In": 22.7}}, "structure": {"cell": {"a": 7.554, "b": 4.447, "c": 10.605}, "sites": [["Y", "2a", 0, 0, 0], ["Y", "2b", 0.5, 0, 0.1488], ["Ir", "2a", 0, 0, 0.2863], ["Au", "2b", 0.5, 0, 0.8615], ["In", "4c", 0.1954, 0, 0.7106], ["In", "4c", 0.2945, 0, 0.4373]], "relaxed_in": "r²SCAN", "starting_structure": "a calculated one from the Open Quantum Materials Database"}, "ground_state": {"method": "r²SCAN", "program": "our DFT code", "energy_above_hull_meV_per_atom": 20, "magnetic_order": "none"}, "run_times": {"this_property": ["Our DFT code, r²SCAN single point with Bader charges (8 atoms, 540 k-points): 53 s on 4 vCPUs (AMD EPYC)."]}}